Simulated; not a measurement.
{"formula": "HfWMn2", "space_group": "Fm-3m", "property": "plasma frequency and Fermi velocity", "method": {"name": "r²SCAN", "program": "The DFT code and BoltzTraP2 26.3.1", "known_error": "In our tests on 28 metals, its plasma frequencies missed the measured ones by 13% in the median and were mostly too high, most of all in the magnets Fe and FeSn, at 1.7 and 2.6 times the measured."}, "notes": ["BoltzTraP2 interpolated the bands from 120 irreducible k-points. The sums over the Fermi surface are at 300 K, without spin–orbit coupling. The plasma frequency is Drude's, unscreened. All electrons are taken to have one mean free path λ, which isn't calculated. Correlations that make electrons heavier are left out."], "values": {"plasma_frequency_eV": 3.25, "rms_fermi_velocity_1e5_m_per_s": 4.36, "resistivity_times_mean_free_path_1e-16_ohm_m2": 22.6}, "structure": {"cell": {"a": 6.097}, "sites": [["Hf", "4a", 0, 0, 0], ["W", "4b", 0.5, 0.5, 0.5], ["Mn", "8c", 0.25, 0.25, 0.25]], "relaxed_in": "r²SCAN", "starting_structure": "a calculated one from the Alexandria database"}, "ground_state": {"method": "r²SCAN", "program": "dft", "energy_above_hull_meV_per_atom": 201, "magnetic_order": "none"}, "notes_on_the_results": {"notes": ["On their own k-mesh, these sums have 0.30 states per eV and atom at the Fermi level."]}, "run_times": {"this_property": ["r²SCAN single point with band energies, 3 runs (4 atoms, 9×9×9 k-mesh): from 6 s (bands at 56 k-points) to 12 s (bands at 320 k-points) on 4 vCPUs (Intel Xeon), summing to 25 s.", "BoltzTraP2, band interpolation and Boltzmann transport, 2 runs (4 atoms, 4 bands): 8 s (56 irreducible k-points) and 8 s (120 irreducible k-points) on 4 vCPUs (AMD EPYC).", "Together these used 2.7 vCPU-minutes."]}}